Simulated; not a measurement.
{"material": "amorphous Al₀.₈Si₀.₂O₁.₆ on GaN", "family": "amorphous insulators on GaN and silicon carbide", "design": {"channel": "GaN", "host": "Al", "guest": "Si", "share": 0.2, "nitrogen": 0}, "what": "band alignment of amorphous Al₀.₈Si₀.₂O₁.₆ on GaN(0001)", "method": "The line-up is the mean of 10 stacks in r²SCAN, and the insulator's edges are the median of 6 vibrating cells in dielectric-dependent PBE0. All were quenched with the learned potential PET-MAD. The channel's edges are HSE06's, with spin–orbit coupling. The code is our DFT code, but for the channel's lattice and spin–orbit shift and the permittivity, which are VASP's. The interfaces are abrupt, with no interlayer. A stack has a gap if r²SCAN gives it over 0.3 eV at its one k-point. The others are averaged in, and the barriers are unsound if they are the majority. VASP is version 6.6.1, in our patched build r9 for the channel, and our patched build r10 for the permittivity. Stacks and cells of the glass are tested by their structures, with limits of our own, and those that fail are left out of the means. A stack fails if no chain of bonds leads through its insulator, if it holds a molecule of N₂, or if it partly crystallised. A cell of the glass fails for either of the last two reasons, and also counts as partly crystallised if neighbouring cations' bond-order vectors q₆ overlap by over 0.5 on average. One with a bond between two anions is also run in r²SCAN on 2×2×2 k-points, and fails unless it has a gap of at least 0.5 eV there. Any that fail several tests are counted under only one. The method's own check against measurements was made without these tests. PET-MAD gives forces in two ways, as the gradient of its energy and by a quicker direct prediction, which needn't agree with it. The glass alone was quenched with the gradient. The stacks, and the glasses in the method's own check against measurements, were quenched with the direct forces. On average, the middles of the stacks' films are 93% as dense as the glass. The optical permittivity is from r²SCAN in VASP.", "check_against_measurements": {"summary": "Barriers for holes were compared with 18 photoemission values from three groups, mostly of simple oxides on GaN. A change of insulator within one group's values was 0.63 eV off, against 1.03 eV for predicting no change, but among the metal oxides alone it was hardly better than predicting no change. Barriers for electrons failed the same check (1.6 eV off, no better than no change), and oxynitrides, the interface's own dipole and the other properties are unchecked.", "properties": {"barrier for holes": {"bar": "missed, with an error in a change of 0.63 eV, where 0.5 was allowed and predicting no change gives 1.03", "least_change_taken_as_resolved": "0.65 eV"}}, "failed": {"barrier for electrons": "an error in a change of 1.63 eV, against a bar of 0.50 and 1.60 for predicting no change"}}, "known_limit": "Against 12 measured cases on GaN and SiC, ten of this method's conduction edges were within about 0.8 eV, as often high as low. MgO's was about 3 eV too low, and that of an oxide of Al and Ti 1.5 eV too high. So a change in the barrier for electrons between insulators was no better than predicting none.", "caveats": ["By our own rule, a cell is partly crystallised if its cations' strongest Bragg peak is over half a perfect crystal's. Glassy ones have 0.15 to 0.4 of it, and some lie between.", "The hybrid's gaps of these glasses can miss those of real films by about 2 eV either way. Silica's is 9.9 eV against a measured 8.9 (Afanas'ev and Stesmans, 2000), and MgO's barriers on GaN are 2.3 eV for holes and 0.1 for electrons, against a measured 1.2 and 2.8 (Supardan and colleagues, 2019)."], "against_photoemission": "This very pair wasn't compared. In the check's Al₂O₃ on GaN, the insulator's conduction edge over the channel's valence edge is 0.13 eV above the median of 3 series of measurements (whose values span 0.8 eV), and the barrier for holes is within 0.1 eV of the median of 2 series of measurements (whose values span 0.8 eV). This design may miss by another amount.", "percent_of_stacks_with_a_gap": 100.0, "channel_gap_ev": 3.154, "values": {"electron_barrier_ev": 3.16, "hole_barrier_ev": 1.313, "insulator_gap_ev": 7.627, "density_g_cm3": 2.727, "optical_permittivity": 2.516}, "standard_errors_of_sampling": {"electron_barrier_ev": 0.113, "hole_barrier_ev": 0.167, "insulator_gap_ev": 0.131, "density_g_cm3": 0.064, "optical_permittivity": 0.04}, "tests_of_the_structures": {"stacks": {"calculated": 10, "passed": 10}, "cells_of_the_glass": {"calculated": 6, "passed": 6}}, "definitions": "The barrier for holes is the channel's valence edge less the insulator's, and that for electrons is the insulator's conduction edge less the channel's. By our own rule, the glass's valence edge passes over one filled level for every 20 anions, which in oxides usually puts it 0.2 to 0.7 eV under the highest, and with nitrogen can put it further. Its conduction edge passes over up to as many empty levels that are spread over fewer than ten atoms.", "run_times": ["r²SCAN and HSE06 on the channel's crystal in our DFT code (4 atoms): 11 s on 16 vCPUs (Intel Xeon).", "melt and quench of the insulator on the channel with PET-MAD, 10 runs (307 atoms): 1,272 to 2,550 s each on 16 vCPUs (AMD EPYC).", "r²SCAN relaxation of the stack in our DFT code, 10 runs (397 atoms): 247 to 591 s each on 16 vCPUs (AMD EPYC, Intel Xeon).", "melt, quench and vibrations of the glass with PET-MAD, on its energy's gradient, 6 runs (117 atoms): 5,749 to 5,872 s each on 4 vCPUs (AMD EPYC).", "r²SCAN relaxation of the glass in our DFT code, 6 runs (117 atoms): 71 to 146 s each on 16 vCPUs (AMD EPYC).", "levels of the glass in our DFT code, once with HSE06 and twice with dielectric-dependent PBE0, 6 runs (117 atoms): 137 to 496 s each on 16 vCPUs (AMD EPYC, Intel Xeon)."]}